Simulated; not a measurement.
{"formula": "Mg6RhZn", "space_group": "I4/mmm", "property": "Bader charges", "method": {"name": "r²SCAN, with Bader's analysis of the density", "program": "our DFT code", "known_error": "In our tests on over 100 crystals, our DFT code's and VASP's mean charges of an element differed by 0.01 e in the median, and by about 0.3 e at most, in perchlorates, where our DFT code's match a calculation with all the electrons."}, "notes": ["Sites are numbered by element in the order of the structure's list, and are given only where an element's atoms differ by 0.05 e or more.", "A Bader charge is not an oxidation state: in a salt it's usually smaller, and in an alloy it also counts how the atoms share the space.", "Our own script averages the atoms' charges, and gives any maximum of the density on a bond between two like atoms of a non-metal or metalloid to those atoms.", "Electrons between the atoms, as in an electride, count as an atom's unless the density has a maximum there."], "values": {"mean_charges_e": {"Mg": 0.9, "Rh": -3.8, "Zn": -1.59}, "charges_of_unlike_sites_e": {"Mg1": -0.15, "Mg2": 1.42}, "mean_basin_volumes_Å3": {"Mg": 12.8, "Rh": 45.2, "Zn": 28.2}}, "structure": {"cell": {"a": 4.539, "c": 14.603}, "sites": [["Mg", "4e", 0, 0, 0.2446], ["Mg", "8g", 0, 0.5, 0.1043], ["Rh", "2a", 0, 0, 0], ["Zn", "2b", 0, 0, 0.5]], "relaxed_in": "r²SCAN", "starting_structure": "a calculated one from the Alexandria database"}, "ground_state": {"method": "r²SCAN", "program": "our DFT code", "energy_above_hull_meV_per_atom": 56, "magnetic_order": "none"}, "run_times": {"this_property": ["Our DFT code, r²SCAN single point with Bader charges (8 atoms, 576 k-points): 21 s on 4 vCPUs (AMD EPYC)."]}}